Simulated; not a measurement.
{"formula": "MgIr2Si", "space_group": "Fm-3m", "property": "Mössbauer parameters", "of": {"nucleus": "193Ir"}, "method": {"name": "r²SCAN", "program": "our DFT code", "known_error": "In our tests its isomer shifts missed 7 measured ones by 0.12 mm/s on average, of a range of 2.5, but none was in an alloy."}, "notes": ["The parameters are for atoms at rest. They are calculated with harder PAW data than usual. Velocities are for the γ ray of 73 keV.", "The isomer shift is against Ir metal, from the density at the nucleus by a straight line that is fitted to the measured shifts of 7 sites. So few sites make the known error itself unsure, and five of them are complex ions, which we calculated in salts of our own choice.", "The values leave out spin–orbit coupling."], "caution": "The crystal's structure or ground state is in some doubt; see the notes after the results.", "values": {"sites": {"Ir": {"isomer_shift_mm_per_s": -0.81, "quadrupole_splitting_mm_per_s": 0}}}, "structure": {"cell": {"a": 5.978}, "sites": [["Mg", "4a", 0, 0, 0], ["Ir", "8c", 0.25, 0.25, 0.25], ["Si", "4b", 0.5, 0.5, 0.5]], "relaxed_in": "r²SCAN", "starting_structure": "a calculated one from the Open Quantum Materials Database"}, "ground_state": {"method": "r²SCAN", "program": "our DFT code", "energy_above_hull_meV_per_atom": 69, "magnetic_order": "none"}, "repeats": [{"of": "a Mössbauer calculation", "report": ["Mössbauer parameters of ¹⁹³Ir, by VASP in r²SCAN, for the crystal at rest and without moments. Every atom is held where it was in our DFT code's calculation of the quadrupole splitting.", "Ir: no quadrupole splitting.", "By ABINIT in r²SCAN, with every atom held where it was in our DFT code's calculation, the isomer shift of ¹⁹³Ir is −0.71 mm/s at Ir. ABINIT freezes the core electrons, so it has a straight-line calibration of its own, which misses 7 measured sites by 0.18 mm/s on average.", "ABINIT's shift is for our DFT code's structure, and comes from a line of its own, fitted to nearly the same measured crystals. The number of sites follows from the structure, which the repeat holds, so it isn't checked."]}], "notes_on_the_results": {"notes": ["By Löwdin's projections, Ir's d orbitals hold 8.34 electrons. These counts move charge from anions to cations, so they compare only between sites with like neighbours, and to about 0.03 electron.", "The remaining notes are on the crystal's structure and ground state.", "Another structure of this formula, one from Alexandria in space group P4/mmm, lies 45 meV per atom below the crystal."]}, "run_times": {"this_property": ["Our DFT code, r²SCAN single point with electric field gradients, 2 runs (4 atoms, 800 eV cutoff): 38 s (19×19×19 k-mesh) and 87 s (27×27×27 k-mesh) on 4 vCPUs (Intel Xeon).", "Our DFT code, r²SCAN single point (4 atoms, 16×16×16 k-mesh): 11 s on 4 vCPUs (Intel Xeon).", "Together these used 9.1 vCPU-minutes."]}}